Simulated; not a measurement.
{"formula": "RbAg2TiF8", "space_group": "P-1", "property": "magnetic ground state among collinear orders", "method": {"name": "r²SCAN", "program": "dft", "known_error": "On insulators without a U in our tests, it told rightly whether a magnet has a net moment or is an antiferromagnet in 124 of 135, missed measured ordered moments by 0.4 μB on average, and gave an order to 9 of 22 that really have none. Its competing phases and elements may have used any of our builds. Put on one zero, their energies agreed within 0.13 meV per atom in nine of ten, but about one magnetic run in fifty ended in another state."}, "notes": ["The moments are spins alone, and a site's is that within a sphere whose radius is about 0.4 of its atom's shortest bond.", "A label such as F4 counts that element's sites, in the structure's order."], "caution": "Some of these results are doubtful; see the notes after them.", "structure": {"cell": {"a": 4.868, "b": 5.445, "c": 7.702, "alpha": 102.24, "beta": 98.83, "gamma": 84.42}, "sites": [["Rb", "1a", 0, 0, 0], ["Ag", "2i", 0.4245, 0.4756, 0.7648], ["Ti", "1b", 0, 0, 0.5], ["F", "2i", 0.1264, 0.7703, 0.3065], ["F", "2i", 0.2214, 0.8274, 0.6635], ["F", "2i", 0.2844, 0.2154, 0.5099], ["F", "2i", 0.4593, 0.2694, 0.9858]], "relaxed_in": "r²SCAN", "starting_structure": "a calculated one from the Alexandria database"}, "values": {"magnetic_order": "ferromagnetic", "kind_of_order_is_decided_in_this_method": false, "net_moment_μB_per_formula_unit": 1.0, "magnetisation_T": 0.059, "site_moments_μB": {"Ag": 0.3, "F4": 0.15}, "list_of_orders": [{"order": "spins opposed in none of the Ag–Ag pairs at 3.54 Å, all at 4.32 Å, none at 4.87 Å and none at 5.44 Å", "energy_meV_per_magnetic_atom": -0.2}, {"order": "spins opposed in none of the Ag–Ag pairs at 3.54 Å, none at 4.32 Å, all at 4.87 Å and none at 5.44 Å", "energy_meV_per_magnetic_atom": -0.2}, {"order": "spins opposed in none of the Ag–Ag pairs at 3.54 Å, all at 4.32 Å, all at 4.87 Å and all at 5.44 Å", "energy_meV_per_magnetic_atom": -0.1}, {"order": "spins opposed in none of the Ag–Ag pairs at 3.54 Å, half at 4.32 Å, half at 4.87 Å and none at 5.44 Å", "energy_meV_per_magnetic_atom": -0.1}, {"order": "parallel spins", "energy_meV_per_magnetic_atom": 0}, {"order": "spins opposed in all of the Ag–Ag pairs at 3.54 Å, all at 4.32 Å, none at 4.87 Å and all at 5.44 Å", "energy_meV_per_magnetic_atom": 88}]}, "ground_state": {"method": "r²SCAN", "program": "dft", "energy_above_hull_meV_per_atom": 70}, "notes_on_the_results": {"notes": ["By their coarse meshes of k-points, the list's energies can be several meV off.", "The magnetic order is undecided, since the lowest states are too close to rank with confidence. One of them has opposed spins and no net moment, and the values are for another.", "No state is clearly lower than this one, of those found from 23 collinear starts. The list's distances and energies, per Ag, are from rougher runs with fewer k-points, on the structure relaxed from parallel spins. With the full k-points, and relaxed only where that promised a gain, the best other state lies 0.2 meV per Ag lower. That is so slight that parallel spins are shown by convention. The gap depends on the order: in r²SCAN and on the same k-points, another state, with opposed spins and no net moment, has a gap that is 0.09 eV wider. The list leaves out further states, from −0.1 up. In the list, the state at +88 is a metal.", "In r²SCAN, a gap as narrow as this crystal's is often half the real one, or less."]}}